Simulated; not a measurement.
{"formula": "Ru2TiSn", "space_group": "Fm-3m", "property": "an error bar on a formation energy", "method": {"name": "BEEF-vdW's ensemble, starting from the crystal as relaxed in r²SCAN", "program": "VASP 6.6.1", "settings": {"compare": "elements"}, "run_in": "BEEF-vdW", "as_run": ["Energies in BEEF-vdW, by VASP. Each spread is one standard deviation over its ensemble of functionals, with the structures and densities held.", "The crystal was relaxed again in BEEF-vdW, without spin, as its ground state had no moments, and its volume grew by 2.8%."], "by_quantity": ["formation energy: BEEF-vdW, with its ensemble's spread"], "in_general": "The crystal, its elements and competing phases are relaxed in BEEF-vdW, which has an ensemble of variants (Wellendorff et al., 2012). All variants are GGAs with the same dispersion, so their spread misses shared errors. Of our 124 nonmagnetic compounds, 65% had a measured enthalpy within one spread. BEEF-vdW's formation enthalpies averaged 0.18 eV per atom too shallow for insulators, 0.12 for carbides, nitrides and borides, and about right for intermetallics. VASP gives the energies, their parts, forces and stresses, and ASE makes the ensemble's members from the parts. Our own scripts step the structures to their minima, take differences between phases, and work out the members' spread and shares."}, "notes": ["Energies in BEEF-vdW, by VASP. Each spread is one standard deviation over its ensemble of functionals, with the structures and densities held.", "It wasn't set against any competing phase."], "values": {"formation_energy_in_BEEF-vdW_in_eV_per_atom": -0.569, "spread_of_the_formation_energy_over_BEEF-vdW's_ensemble_in_eV_per_atom": 0.085}, "structure": {"cell": {"a": 6.252}, "sites": [["Ru", "8c", 0.25, 0.25, 0.25], ["Ti", "4a", 0, 0, 0], ["Sn", "4b", 0.5, 0.5, 0.5]], "relaxed_in": "r²SCAN", "starting_structure": "a calculated one from the Materials Cloud three-dimensional crystals database, as copied in the data set Massive Atomic Diversity"}, "notes_on_the_results": {"notes": ["The crystal was relaxed again in BEEF-vdW, without spin, as its ground state had no moments, and its volume grew by 2.8%.", "Formation energy: −0.569 eV per atom, with a spread of 0.085, from hcp Ru (space group P6_3/mmc), hcp Ti (space group P6_3/mmc) and grey Sn (space group Fd-3m)."], "on_the_method": {"uncertainty_of_the_calculation": {"formation energy": "0.08 eV per atom"}}}, "run_times": {"this_calculation": ["VASP, BEEF-vdW single point (4 atoms, 4×4×4 k-mesh, light settings): 25 s on 16 vCPUs (AMD EPYC).", "The learned potential PET-OMat, finite-difference Hessian to precondition DFT's relaxation, 2 runs (4 atoms): 7 to 8 s each on 4 vCPUs (Intel Xeon).", "VASP, BEEF-vdW relaxation, 2 runs (4 atoms, 3 steps): 79 s (7×7×7 k-mesh) and 2.6 min (12×12×12 k-mesh) on 16 vCPUs (AMD EPYC).", "VASP, BEEF-vdW single point with its error ensemble, 4 runs: from 26 s (2 atoms, 4,719 k-points) to 60 s (4 atoms, 12×12×12 k-mesh) on 16 vCPUs, summing to 2.4 min.", "Together these used 1.8 vCPU-hours."]}}